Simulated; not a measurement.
{"formula": "Au3F8", "space_group": "P2_1/c", "property": "surface energy and band edges", "of": {"face": "(1 0 -1)", "termination": "F, with AuF2 at 0.13 Å, F at 0.41 Å and Au at 1.79 Å beneath it as cut"}, "method": {"name": "r²SCAN+rVV10 on a slab, with HSE06 for the band edges that are marked so", "program": "dft", "known_error": "Magnets with a gap are untested, and on ten faces of other crystals ionisation energies were on average 0.8 eV too low in r²SCAN and 0.4 eV off in HSE06, and up to 1.7 and 1.1 too low."}, "notes": ["The slab was started in the crystal's magnetic order, and no other was tried at the face.", "The band edges are the crystal's own, and leave out the face's states in the gap.", "Layers, chains or molecules can stay where the learned potential left them, with forces under the limit, so the outer atoms' moves are unsure.", "The moments are sizes, for each element's outermost atoms, however deep those lie. Each is within a sphere whose radius is about 0.4 of its atom's shortest bond, so a change in that bond at the face changes the value by that alone.", "The cut isn't flat, but goes round some atoms.", "The cut breaks 3.3 Au–F (2.16 Å) bonds per nm², for the two new faces together.", "The slab's atoms weren't shaken in DFT, so any distortion that orders the orbitals at the face may have been missed. In our tests with a U on six faces whose ions have a choice of orbitals, shaking lowered two surface energies, by 12 and 23%.", "The slab is bare and stoichiometric. A learned potential (PET-OMat) chose its cut and starting positions, from which r²SCAN+rVV10 relaxed it, with its middle held. A reconstruction may have been missed.", "The values leave out spin–orbit coupling.", "The remaining notes are on the crystal's structure and ground state.", "Without a U, the gap in r²SCAN+rVV10 of a compound with moments on an open d shell can be several times too narrow.", "r²SCAN+rVV10 can choose the wrong magnetic order, or give one to a crystal that really has none."], "caution": "Some of these results are doubtful; see the notes after them.", "values": {"surface_energy_J_per_m2": 0.35, "ionisation_energy_eV": 8.31, "electron_affinity_eV": 7.15, "ionisation_energy_hse06_eV": 9.35, "electron_affinity_hse06_eV": 6.65, "gap_at_face_eV": 1.05, "empty_surface_states_below_conduction_bottom_eV": 0.1, "tensile_surface_stress_averaged_over_directions_N_per_m": 0.1, "outer_atoms_move_out_from_slab_middle_A": {"F": 0.22}, "moment_within_spheres_of_topmost_atoms_μB": {"Au": 0.02}, "their_moment_within_spheres_in_the_crystal_μB": {"Au": 0.01}}, "structure": {"cell": {"a": 5.117, "b": 10.645, "c": 7.63, "beta": 132.19}, "sites": [["Au", "2a", 0, 0, 0], ["Au", "4e", 0.1346, 0.1805, 0.4523], ["F", "4e", 0.0545, 0.6553, 0.7052], ["F", "4e", 0.1832, 0.5976, 0.3599], ["F", "4e", 0.3384, 0.0223, 0.6067], ["F", "4e", 0.4178, 0.2306, 0.2468]], "relaxed_in": "r²SCAN+rVV10", "starting_structure": "a measured one from the Crystallography Open Database", "slab": {"atoms": 88, "thickness_A": 20.5, "surface_cell": {"a": 5.65, "b": 10.64, "gamma": 90.0}}}, "ground_state": {"method": "r²SCAN+rVV10", "program": "dft", "energy_above_hull_meV_per_atom": 0, "magnetic_order": "ferromagnetic", "kind_of_order_is_decided_in_this_method": false}, "notes_on_the_results": {"notes": ["Relaxing moves F atoms by up to 1.1 Å, so the values are of a face that has rearranged, and may no longer end as it was cut.", "Another cut of this face gives 0.51 J/m².", "The remaining notes are on the crystal's structure and ground state.", "The magnetic order is undecided, since the lowest states are too close to rank with confidence.", "The gap depends on the order: in r²SCAN+rVV10 and on the same k-points, another state, with opposed spins and no net moment, has a gap that is 0.07 eV wider."]}, "run_times": {"this_property": ["The learned potential PET-OMat, first guess at the structure, which DFT may not use (22 atoms): 12 s on 4 vCPUs (AMD EPYC).", "The learned potential PET-OMat, screening and relaxations of candidate slabs, 4 runs: from 2.9 min (at most 96 atoms, 1 face) to 9.2 min (at most 96 atoms, 13 faces) on 16 vCPUs (AMD EPYC), summing to 24 min.", "r²SCAN+rVV10 relaxation in a fixed cell, 9 runs (spin-polarised, cell with vacuum): from 89 s (44 atoms, 12 k-points, 10 steps) to 5.2 min (88 atoms, 12 k-points, 9 steps) on 16 vCPUs (AMD EPYC), summing to 23 min.", "r²SCAN+rVV10 single point, 18 runs (spin-polarised): from 9 s (22 atoms, 48 k-points) to 1.9 min (88 atoms, 8 k-points, cell with vacuum) on 16 vCPUs (AMD EPYC), summing to 15 min.", "r²SCAN+rVV10 single point with band energies, 5 runs (spin-polarised): from 9 s (22 atoms, 24 k-points, bands at 1 k-point) to 4.1 min (88 atoms, 15 k-points, bands at 18 k-points, cell with vacuum) on 16 vCPUs (AMD EPYC), summing to 14 min.", "HSE06 single point with band energies (22 atoms, 24 k-points, bands at 6 k-points, spin-polarised): 75 s on 16 vCPUs (AMD EPYC).", "HSE06 single point, 4 runs (spin-polarised, cell with vacuum): from 2.8 min (44 atoms, 9 k-points) to 6.8 min (66 atoms, 6 k-points) on 16 vCPUs (AMD EPYC), summing to 20 min.", "Together these used 26 vCPU-hours.", "These runs were for 5 cuts of its faces together."]}}